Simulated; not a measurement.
{"formula": "Pb2V5O12", "space_group": "P2/c", "property": "magnetic ground state among collinear orders", "method": {"name": "r²SCAN+U (U = 1 eV on V)", "program": "dft", "known_error": "On oxides and halides with a U in our tests, it told rightly whether a magnet has a net moment or is an antiferromagnet in 158 of 184, missed measured ordered moments by 0.3 μB on average, and gave an order to 10 of 11 that really have none. Its competing phases and elements may have used any of our builds. Put on one zero, their energies agreed within 0.13 meV per atom in nine of ten, but about one magnetic run in fifty ended in another state."}, "notes": ["The moments are spins alone, and a site's is that within a sphere whose radius is about 0.4 of its atom's shortest bond.", "A label such as V1 counts that element's sites, in the structure's order.", "The values with spin–orbit coupling rest on a further run, with no atom moved and the spins started along c. All the others leave it out.", "A U can give moments to a compound with one d electron that really has none, as it does the metal SrVO₃, and VO₂, whose ions really pair."], "caution": "Some of these results are doubtful; see the notes after them.", "structure": {"cell": {"a": 8.35, "b": 5.155, "c": 11.879, "beta": 98.62}, "sites": [["Pb", "4g", 0.2801, 0.349, 0.1782], ["V", "2e", 0, 0.8859, 0.25], ["V", "4g", 0.1514, 0.1243, 0.4738], ["V", "4g", 0.4359, 0.1116, 0.8834], ["O", "2e", 0, 0.5723, 0.25], ["O", "2f", 0.5, 0.0515, 0.25], ["O", "4g", 0.0623, 0.0179, 0.1062], ["O", "4g", 0.1691, 0.4352, 0.4866], ["O", "4g", 0.2125, 0.0088, 0.3294], ["O", "4g", 0.3636, 0.0317, 0.0304], ["O", "4g", 0.4538, 0.424, 0.8664]], "relaxed_in": "r²SCAN+U (U = 1 eV on V)", "starting_structure": "a measured one from the Crystallography Open Database"}, "values": {"magnetic_order": "antiferromagnetic", "kind_of_order_is_decided_in_this_method": true, "net_moment_μB_per_formula_unit": 0.0, "site_moments_μB": {"V1": [0.72, -0.72], "V2": [0.7, -0.7], "V3": [0.72, -0.72], "O1": [0.1, -0.1], "O4": [0.09, -0.09], "O7": [0.09, -0.09]}, "with_spin_orbit": {"sizes_of_spin_moments_μB": {"V": 0.71}}, "without_it_on_the_same_k_points": {"sizes_of_spin_moments_μB": {"V": 0.71}}, "list_of_orders": [{"order": "the ground state's order (spins opposed in all of the V2–V2 pairs at 3.00 Å, none of the V2–V3 pairs at 3.00 Å, none at 3.60 Å, all of the V1–V2 pairs at 3.69 Å, none of the V1–V3 pairs at 3.75 Å and none of the V2–V2 pairs at 4.73 Å)", "energy_meV_per_magnetic_atom": -3.7}, {"order": "spins opposed in all of the V2–V2 pairs at 3.00 Å, none of the V2–V3 pairs at 3.00 Å, none at 3.60 Å, all of the V1–V2 pairs at 3.69 Å, none of the V1–V3 pairs at 3.75 Å and all of the V2–V2 pairs at 4.73 Å", "energy_meV_per_magnetic_atom": -3.1}, {"order": "spins opposed in all of the V2–V2 pairs at 3.00 Å, half of the V2–V3 pairs at 3.00 Å, half at 3.60 Å, all of the V1–V2 pairs at 3.69 Å, half of the V1–V3 pairs at 3.75 Å and all of the V2–V2 pairs at 4.73 Å", "energy_meV_per_magnetic_atom": -2.7}, {"order": "spins opposed in all of the V2–V2 pairs at 3.00 Å, all of the V2–V3 pairs at 3.00 Å, all at 3.60 Å, all of the V1–V2 pairs at 3.69 Å, all of the V1–V3 pairs at 3.75 Å and all of the V2–V2 pairs at 4.73 Å", "energy_meV_per_magnetic_atom": -2.3}, {"order": "parallel spins", "energy_meV_per_magnetic_atom": 0}]}, "ground_state": {"method": "r²SCAN+U", "program": "dft", "energy_above_hull_meV_per_atom": 1}, "notes_on_the_results": {"notes": ["By their coarse meshes of k-points, the list's energies can be several meV off.", "Spins are opposed in all of the V2–V2 pairs at 2.98 Å and in none of the V2–V3 pairs at 3.01 Å. The pairs that O bridges at over 140° are V–O–V at 3.75 Å (142°), all parallel.", "This is the lowest state found from 74 collinear starts. The list's distances and energies, per V, are from rougher runs with fewer k-points, on the structure relaxed from parallel spins. With the two compared states relaxed and with the full k-points, this state lies 4.3 meV per V below parallel spins. The list leaves out further states, from −2.3 up.", "The electrons with a U may settle in several states, and this is the lowest that a search found in this cell."]}}